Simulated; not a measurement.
{"step": "cyclo[CH2CH2CH2CH2CH]* → cyclo[CH2CH2CH2CHCH]* + H*", "face": "NiAl(100)", "about": "Part of a network of reactions for the thermal atomic layer deposition of NiAl on itself. The slab was cut from the crystal at rev-vdW-DF2's lattice (a = 2.881 Å), and is 8.6 Å thick, with its lowest 57% of atoms held and Al outermost. In rev-vdW-DF2 its surface energy is 26% above that of the lowest face that was tried, (110), at chemical potentials midway between those of the film's equilibria with its two neighbouring solids. In rev-vdW-DF2's tests of this slab with Cl, CO and an adatom, a finer k-mesh than the energies' moved an energy of adsorption by up to 0.02 eV (1.4%), a wider cell (where the site was the same) by 0.007 eV (0.4%), and more held layers by 0.03 eV (1.9%), where the percentages are of those energies' mean size.", "method": "Plane-wave PAW DFT in our DFT code. rev-vdW-DF2 made the structures and vibrations, from starts that learned potentials proposed, and r²SCAN+rVV10, optB88-vdW and RPBE are single points on those structures. optB88-vdW is close kin to rev-vdW-DF2, so their agreement shows little, and RPBE has no dispersion, so it binds large fragments too weakly. A star marks what is adsorbed. Each fragment is alone in its cell on a clean face, where a film that grows is crowded and rough. Energies are electronic, with no zero-point energy unless they say so. The slab is Al48Ni36, with its lowest 48 atoms held, in a cell of 1.00 nm² by 27.5 Å, with a dipole correction. Its k-mesh is 2×2 shifted for structures and 3×3 shifted for energies, which are extrapolated from a Gaussian smearing of 0.2 eV. Each energy had a search for lower electronic states. rev-vdW-DF2's also tested for a magnet, and the other methods have spin only where it found one. Wavenumbers are with the slab held still, so by the reduced mass the stretch of a bond to one of its atoms is too low, by up to about half where that atom is much the lighter. Reactants and products are each at their lowest found, and apart, from runs that aren't among those timed here. Atoms count as bonded within 1.22 times the sum of their covalent radii plus 0.1 Å, and hollows of different stacking aren't told apart.", "search": "The learned potential PET-MAD began 18 scans and 40 guesses with the bonds half made, and refined the lowest, which it also tried at 24 other places. Another learned potential climbed from 32 copies of the lowest tops. DFT tried 3 of the lowest paths, and a lower one may exist. Moves between sites and conformers are taken to be faster than the step. One calculator jumped between all these structures, which is the likely cause of any warning on its trajectory's energy.", "known_errors": ["Against 15 barriers of small molecules on Ru, Rh, Ir and NiAl, derived from measurements (three are those of functionals that match molecular beams, one of them RPBE), the mean absolute error was 0.41 eV (46% of the mean size) in rev-vdW-DF2, 0.50 (55%) in r²SCAN+rVV10, 0.35 (39%) in optB88-vdW and 0.16 (18%) in RPBE. On average rev-vdW-DF2 put the 7 from the gas 0.56 eV (77%) too low, the 5 splittings on the surface 0.29 eV (31%) too low and the 3 recombinations 0.28 eV (22%) too high. In rev-vdW-DF2, 29 differences between them of over 0.2 eV (0.87 on average) were 58% off, and 86% had the right sign. So rev-vdW-DF2 missed our pass mark (0.2 eV and 25%, with differences under 50% off and 85% right in sign). RPBE met it. Trends between faces are barely tested. No measured case had a halogen, a precursor or a large ligand, or was on Mo or a silicide.", "A random 162 steps were searched again on PET-MAD alone, about three times as hard and from another seed. In rev-vdW-DF2 its top was over 0.1 eV lower (about 14% of a typical barrier) in 24, and that much higher in 11. Only 10 of the lower ones were converged saddles that lead to the products, and those were at most 0.5 eV lower.", "As a test of the program alone, VASP made r²SCAN+rVV10 single points on the same structures for 1099 steps of smaller fragments without spin. Its barriers differed from our DFT code's by a mean 0.004 eV (0.6% of their mean size), and by at most 0.03."], "outcome": "The top is a saddle that was converged on DFT's forces, with a negative curvature along its mode. DFT relaxations from its two sides gave the structures before and after it. Those could stop at 0.05 eV/Å, so either may be a shelf and no true minimum.", "top_above_the_reactants_eV": {"rev-vdW-DF2": 0.92, "r²SCAN+rVV10": 0.99, "optB88-vdW": 0.91, "RPBE": 0.99, "range": "0.08 eV, 8% of their mean size (0.08 eV without RPBE)"}, "reaction_energy_eV": {"rev-vdW-DF2": -0.48, "r²SCAN+rVV10": -0.48, "optB88-vdW": -0.53, "RPBE": -0.27, "range": "0.26 eV, 59% of their mean size (0.05 eV without RPBE)", "signs": "agree"}, "rates": {"about": "By transition-state theory, at kT/h over the highest in free energy of the top and the two sides, with no tunnelling, diffusion or count of equivalent paths. Where two fragments meet, a constant is per site, and is to be multiplied by both coverages. The adsorbate's atoms vibrate harmonically on a rigid slab, with imaginary modes and those under 50 cm⁻¹ raised to that, which understates the entropy of what is loosely bound.", "°C": [200, 300, 400], "forward": {"rev-vdW-DF2_zero_point_change_to_the_top_eV": -0.14, "rev-vdW-DF2_prefactor_over_the_top_at_300_°C_per_s": "6.1e+12", "log10_rate_constant_per_s": {"rev-vdW-DF2": [4.4, 5.9, 7.0], "r²SCAN+rVV10": [3.7, 5.3, 6.5], "optB88-vdW": [4.5, 6.0, 7.1], "RPBE": [3.6, 5.3, 6.5], "range": [0.9, 0.7, 0.6], "range_without_RPBE": [0.8, 0.7, 0.6]}}, "backward": {"rev-vdW-DF2_zero_point_change_to_the_top_eV": 0.02, "rev-vdW-DF2_prefactor_over_the_top_at_300_°C_per_s": "3.1e+13", "log10_rate_constant_per_s": {"rev-vdW-DF2": [-1.6, 1.1, 3.0], "r²SCAN+rVV10": [-2.4, 0.4, 2.4], "optB88-vdW": [-2.1, 0.7, 2.6], "RPBE": [-0.2, 2.3, 4.0], "range": [2.2, 1.9, 1.6], "range_without_RPBE": [0.8, 0.7, 0.6]}}}, "in_rev-vdW-DF2": {"apart": {"cyclo[CH2CH2CH2CH2CH]*": "C to 1 Al", "cyclo[CH2CH2CH2CHCH]*": "C to 1 Al (×2)", "H*": "H to 1 Al"}, "along_the_path": {"before": {"eV_against_the_top_on_the_structures_mesh": -0.92, "parting_C3–H4_Å": 1.13, "bonded": "C to 1 Al"}, "top": {"eV_against_the_top_on_the_structures_mesh": 0.0, "parting_C3–H4_Å": 1.97, "bonded": "C to 1 Al; H to 1 Al"}, "after": {"eV_against_the_top_on_the_structures_mesh": -0.26, "parting_C3–H4_Å": 2.87, "bonded": "C to 1 Al; H to 1 Al"}}, "at_the_top": {"bonds_to_the_slab_Å": {"C1–Al(s)": [2.25], "H4–Al(s)": [1.63]}, "own_bonds_Å": {"C1–C3": 1.4, "C3–C6": 1.5, "C6–C9": 1.54, "C1–C12": 1.53, "C9–C12": 1.54}, "bader_charge_e": -0.89, "bader_charges_e": {"C1": -0.41, "C3": -0.02, "C6": 0.04, "C9": 0.04, "C12": 0.03}, "work_function_eV": {"clean": 4.22, "with_it": 3.53}, "largest_move_of_a_slab_atom_Å": 0.13, "wavenumbers_cm-1": "332i 45 55 103 123 183 230 295 405 536 574 711 784 820 845 881 908 919 941 998 1002 1062 1094 1161 1193 1250 1257 1276 1311 1394 1411 1431 1442 1663 2872 2904 2914 2930 2943 2993 3008 3090", "structure_Å": "C1 0.00 0.00 2.38; H2 -1.08 -0.11 2.19; C3 0.44 1.22 2.89; H4 1.62 2.25 1.71; H5 -0.14 2.14 2.82; C6 1.53 1.02 3.90; H7 2.32 1.79 3.87; H8 1.06 1.08 4.90; C9 2.02 -0.41 3.61; H10 2.47 -0.90 4.49; H11 2.78 -0.37 2.82; C12 0.76 -1.12 3.09; H13 0.99 -1.99 2.45; H14 0.15 -1.50 3.93; Al(s) 0.14 0.00 0.13; Al(s) 1.75 2.45 0.09"}}, "run_times": ["a search for a fragment's poses with the learned potential PET-MAD (98 atoms): 618 s on 16 vCPUs (AMD EPYC).", "a search for a step's saddles with the learned potential PET-MAD (98 atoms): 595 s on 16 vCPUs (AMD EPYC).", "rev-vdW-DF2 search for a saddle and its ends in our DFT code, with the learned potential PET-MAD choosing the steps (98 atoms): 2,055 s on 16 vCPUs (Intel Xeon).", "rev-vdW-DF2 relaxation of a slab in our DFT code (84 atoms): 53 s on 16 vCPUs (Intel Xeon).", "rev-vdW-DF2 single point on a slab in our DFT code, with a search for lower electronic states, 3 runs (84 to 98 atoms): 37 to 559 s each on 16 vCPUs (AMD EPYC, Intel Xeon).", "r²SCAN+rVV10 single point on a slab in our DFT code, with a search for lower electronic states, 2 runs (84 to 98 atoms): 130 to 266 s each on 16 vCPUs (AMD EPYC, Intel Xeon).", "optB88-vdW single point on a slab in our DFT code, with a search for lower electronic states, 2 runs (84 to 98 atoms): 49 to 73 s each on 16 vCPUs (AMD EPYC, Intel Xeon).", "RPBE single point on a slab in our DFT code, with a search for lower electronic states, 2 runs (84 to 98 atoms): 41 to 44 s each on 16 vCPUs (AMD EPYC, Intel Xeon).", "searches for saddles and their ends with a learned potential, and not DFT (98 atoms): 7 s on one shared H100.", "rev-vdW-DF2 force constants of an adsorbate by finite differences in our DFT code, 3 runs (98 atoms): 378 to 1,744 s each on 16 vCPUs (AMD EPYC, Intel Xeon)."]}